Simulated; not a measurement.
{"formula": "Zr4Ir2In5", "space_group": "P2/m", "property": "Bader charges", "method": {"name": "r²SCAN, with Bader's analysis of the density", "program": "our DFT code", "known_error": "In our tests on over 100 crystals, our DFT code's and VASP's mean charges of an element differed by 0.01 e in the median, and by about 0.3 e at most, in perchlorates, where our DFT code's match a calculation with all the electrons."}, "notes": ["Sites are numbered by element in the order of the structure's list, and are given only where an element's atoms differ by 0.05 e or more.", "A Bader charge is not an oxidation state: in a salt it's usually smaller, and in an alloy it also counts how the atoms share the space.", "Our own script averages the atoms' charges, and gives any maximum of the density on a bond between two like atoms of a non-metal or metalloid to those atoms.", "Electrons between the atoms, as in an electride, count as an atom's unless the density has a maximum there.", "The values leave out spin–orbit coupling."], "values": {"mean_charges_e": {"Zr": 1.48, "Ir": -1.81, "In": -0.46}, "charges_of_unlike_sites_e": {"Zr1": 1.55, "Zr2": 1.4, "In1": -0.51, "In2": -0.44, "In3": -0.45}, "mean_basin_volumes_Å3": {"Zr": 15.4, "Ir": 23.2, "In": 25.3}}, "structure": {"cell": {"a": 7.574, "b": 3.312, "c": 9.373, "beta": 94.11}, "sites": [["Zr", "2m", 0.2862, 0, 0.5626], ["Zr", "2m", 0.3151, 0, 0.1451], ["Ir", "2n", 0.4199, 0.5, 0.3606], ["In", "1b", 0, 0.5, 0], ["In", "2n", 0.0372, 0.5, 0.3268], ["In", "2n", 0.3387, 0.5, 0.859]], "relaxed_in": "r²SCAN", "starting_structure": "a calculated one, made by putting other elements into a structure from the Materials Project or the Crystallography Open Database and relaxing it with the learned potential PET-OMat"}, "ground_state": {"method": "r²SCAN", "program": "our DFT code", "energy_above_hull_meV_per_atom": 31, "magnetic_order": "none"}, "run_times": {"this_property": ["Our DFT code, r²SCAN single point with Bader charges (11 atoms, 360 k-points): 17 s on 16 vCPUs (AMD EPYC)."]}}